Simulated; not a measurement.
{"formula": "NO2F", "space_group": "P2_1/c", "property": "relaxed structure and formation energy", "method": {"name": "r²SCAN+rVV10", "program": "dft", "known_error": "On crystals of molecules or chains in our tests, it missed measured formation enthalpies by 0.07 eV per atom and volumes by 3% on average. Its competing phases and elements may have used any of our builds. Put on one zero, their energies agreed within 0.13 meV per atom in nine of ten, but about one magnetic run in fifty ended in another state."}, "notes": ["The hull is built from a list of measured and predicted phases of these elements, in the same method. Most of those were relaxed by a learned potential and then loosely by DFT, which in a few left the potential's cell as it was.", "The cohesive energy is relative to free atoms, and not to free molecules.", "A label such as O1 counts that element's sites, in the structure's order.", "The formation energy is relative to N₂ molecules, O₂ molecules and F₂ molecules.", "In a crystal of molecules, the gap in r²SCAN+rVV10 was typically 35 to 45% narrower than by G₀W₀ in our tests."], "values": {"formation_energy_eV_per_atom": -0.523, "energy_above_hull_meV_per_atom": 9, "cohesive_energy_eV_per_atom": 3.37, "band_gap_eV": 4.88, "gap_is_direct": true, "least_direct_gap_eV": 4.88, "density_g_per_cm3": 2.06, "volume_Å3_per_atom": 13.1, "magnetic_order": "none", "dimensions_of_bonding": 0, "is_polar": false, "nearest_neighbours_Å": {"N–O": 1.17, "N–F": 1.5}, "neighbours": {"N": "2 O at 1.17 Å (137° apart) and 1 F at 1.50 Å", "O1": "1 N at 1.17 Å", "O2": "1 N at 1.17 Å", "F": "1 N at 1.50 Å"}, "lowest_mixture_of_other_formulas": [{"formula": "NOF", "space_group": "P2_12_12_1", "share_of_atoms": 0.75, "formation_energy_eV_per_atom": -0.505, "structure_is_from": "the Materials Project"}, {"formula": "O2", "space_group": "C2/m", "share_of_atoms": 0.25, "formation_energy_eV_per_atom": -0.068, "structure_is_from": "the Materials Project"}], "energy_above_that_mixture_meV_per_atom": -127}, "measured": ["Measured on FNO2 (solid): density 1.92 g/cm³."], "structure": {"cell": {"a": 4.075, "b": 4.177, "c": 12.694, "beta": 104.02}, "sites": [["N", "4e", 0.2002, 0.0732, 0.3729], ["O", "4e", 0.0017, 0.7199, 0.0954], ["O", "4e", 0.3633, 0.658, 0.8987], ["F", "4e", 0.2731, 0.223, 0.2736]], "relaxed_in": "r²SCAN+rVV10", "before_relaxation": {"source": "a calculated one from the Alexandria database", "space_group": "P2_1/c", "cell": {"a": 4.584, "b": 4.625, "c": 12.935, "beta": 105.05}, "sites": [["N", "4e", 0.1861, 0.0701, 0.3711], ["O", "4e", 0.0073, 0.6961, 0.1014], ["O", "4e", 0.3295, 0.6455, 0.8948], ["F", "4e", 0.2784, 0.232, 0.2805]]}}, "notes_on_the_results": {"notes": ["DFT reaches this structure both by itself and after a learned potential has taken the relaxation's first steps. No distortion of lower symmetry was looked for, except any that an order of spins or orbitals brings, so the crystal may be unstable against one.", "The strongest bonds, judged by their lengths, form separate NO₂F groups, and the shortest contact between those is N–F at 2.75 Å.", "The crystal lies 9 meV per atom above another structure of this formula, one built by analogy with a form of BrO₂F, in space group Cc. That structure has a formation energy of −0.532 eV per atom and 12.6 Å³ per atom, and is listed with 8 atoms in its primitive cell. It is made of separate NO₂F molecules with the same bonds as the crystal's. On its own mesh of k-points, that structure's gap is 5.0 eV in r²SCAN+rVV10.", "No moments survive from a start with parallel spins.", "The band gap is direct, at a point near k = (0.5, 0.46, 0). The conduction bands are as low at the zone-boundary point k = (0.5, 0.5, −0.5), to within 0.01 eV. Here k is in the reciprocal axes of the conventional cell."]}, "run_times": {"relaxation_and_ground_state": ["The learned potential PET-MAD, first guess at the structure, which DFT may not use (16 atoms): 7 s on 4 vCPUs (AMD EPYC).", "r²SCAN+rVV10 single point (16 atoms, 50 k-points, spin-polarised): 12 s on 16 vCPUs (Intel Xeon).", "r²SCAN+rVV10 single point (16 atoms, 40 k-points, spin-polarised): 17 s on 4 vCPUs (Intel Xeon).", "r²SCAN+rVV10 relaxation, 4 runs (16 atoms): from 7 s (30 k-points, 9 steps) to 16 s (32 k-points, 8 steps) on 16 vCPUs (Intel Xeon), summing to 46 s.", "r²SCAN+rVV10 single point with band energies, 2 runs (16 atoms, 50 k-points): 8 s (bands at 31 k-points) and 21 s (bands at 118 k-points) on 16 vCPUs (Intel Xeon).", "r²SCAN+rVV10 single point with band energies (16 atoms, 50 k-points, bands at 10 k-points): 17 s on 4 vCPUs (Intel Xeon).", "Together these used 26 vCPU-minutes."]}}